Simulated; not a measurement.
{"formula": "Pr3Ni4Ge4", "space_group": "Immm", "property": "orbital make-up of the electronic states", "method": {"name": "r²SCAN, with Löwdin's projections of the states", "program": "our DFT code", "known_error": "In our tests on 61 crystals, our DFT code and VASP agreed within 0.05 eV on a centre and 1 point on a share nine times in ten, but another choice of orbitals often changes a share by 10 to 60% of itself, and typically moves a centre by 0.1 eV, or by 0.3 for an early metal's d and 0.7 for a metal's p."}, "notes": ["Our DFT code projects the states on free atoms' orbitals, made orthogonal by Löwdin's method, and our own script averages over energy, so counts and shares are approximate.", "A shell's centre is the mean energy of the middle 80% of its filled states, over all its element's atoms, and its marks are the means around their 10% and 90% points. Its count includes its share of the bonds, so a formally empty shell has one too.", "Energies are from the Fermi level, and states are counted down to −12 eV, or −17 for Pr 5d, Ge 4s and Ge 4p. A shell may have gaps between its marks, so its centre is a mean and needn't be a level. Weight in a distant band can pull a mark far out, and the centre too.", "Densities of states are of both spins, and are converged to about 5%, except beside narrow peaks and in dips. Those at the Fermi level are averaged over about 0.1 eV, so beside a steep edge they take in its tail.", "The rest of the states lies in shells that aren't named, such as most elements' outer s, or in no orbital, as between the atoms. Most metals' empty p shells aren't projected on, so their neighbours' counts and shares take in part of that weight.", "The d shell of Pr is wide enough to take in part of the neighbours' states, so its weight in the filled states and at the Fermi level can be too high.", "The remaining notes are on the crystal's structure and ground state.", "Pr is calculated as trivalent, with its 4f electrons held in the core, so their moment and levels are left out. Its PAW file is pslibrary's, regenerated with an added f projector that was set by agreement with VASP."], "caution": "The crystal's structure or ground state is in some doubt; see the notes after the results.", "values": {"filled_shells": {"Pr 5d": {"electrons_per_atom": 2.2, "centre_eV": -2.34, "lower_mark_eV": -7.2, "upper_mark_eV": -0.3}, "Ni 3d": {"electrons_per_atom": 8.9, "centre_eV": -1.8, "lower_mark_eV": -3.1, "upper_mark_eV": -0.8}, "Ge 4s": {"electrons_per_atom": 1.4, "centre_eV": -8.85, "lower_mark_eV": -9.9, "upper_mark_eV": -5.2}, "Ge 4p": {"electrons_per_atom": 3.1, "centre_eV": -2.79, "lower_mark_eV": -4.9, "upper_mark_eV": -0.5}}, "states_at_the_fermi_level_per_eV_per_atom": 0.71, "mean_states_per_eV_per_atom_in_ranges_from_the_fermi_level": {"−1.5 to 0 eV": 1.05, "−0.3 to 0 eV": 0.86, "0 to 0.3 eV": 0.6, "0 to 1.5 eV": 0.46}, "shares_at_the_fermi_level_percent": {"Ni 3d": 38, "Pr 5d": 30, "Ge 4p": 24, "Ge 4s": 1, "the rest": 6}, "states_at_the_fermi_level_per_eV_per_atom_of_its_element": {"Pr 5d": 0.78, "Ni 3d": 0.75, "Ge 4s": 0.021, "Ge 4p": 0.47}}, "structure": {"cell": {"a": 4.162, "b": 4.184, "c": 23.764}, "sites": [["Pr", "2a", 0, 0, 0], ["Pr", "4j", 0.5, 0, 0.1506], ["Ni", "4i", 0, 0, 0.2484], ["Ni", "4j", 0.5, 0, 0.4006], ["Ge", "4i", 0, 0, 0.4461], ["Ge", "4j", 0.5, 0, 0.3004]], "relaxed_in": "r²SCAN", "starting_structure": "a calculated one from the Materials Project"}, "ground_state": {"method": "r²SCAN", "program": "our DFT code", "energy_above_hull_meV_per_atom": 0, "magnetic_order_without_4f_moments": "none"}, "notes_on_the_results": {"notes": ["Within 1.5 eV of the Fermi level the density of states, per eV and atom and averaged over about 0.1 eV, is highest (2.93) at the lower end of that range. Within 1.5 eV of the Fermi level it is lowest (0.27) at the upper end of that range.", "The remaining notes are on the crystal's structure and ground state.", "Learned potentials relaxed some other structures of this formula and put them higher, and DFT didn't calculate them, so one may still be lower."]}, "run_times": {"this_property": ["Our DFT code, r²SCAN single point with density of states (11 atoms, 9×9×9 k-mesh, 16×16×16 k-mesh for the density of states): 89 s on 16 vCPUs (AMD EPYC)."]}}